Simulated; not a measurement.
{"property": "hyperfine couplings of a paramagnetic defect, as ESR and ENDOR would see them", "host": "monoclinic HfO₂", "formula": "HfO2", "defect": "an interstitial Hf", "symbol": "Hf_i", "charge": 1, "spin_S": "1/2", "method": "Every coupling is calculated by DFT, and not measured, in the plane-wave PAW program VASP 6.6.1 (a patched build), with the tensors as in Szász, Hornos, Marsman and Gali (Phys. Rev. B 88, 075202). Each is under its method's name: the screened hybrid HSE06; DD-PBE0, an unscreened hybrid with a share of 1/ε∞ = 0.22 of exact exchange (with ε∞ from r²SCAN in our DFT code); the meta-GGA r²SCAN; or the GGA PBEsol. With less exact exchange a trapped carrier tends to spread further. The cell has 144 sites, on r²SCAN's lattice from our DFT code, with the Γ point alone, a cutoff of 400 eV and the PAW files Hf_sv and O. The starting structure and the spin came from an earlier search over sites, shapes and spins, in r²SCAN and HSE06 in our DFT code. HSE06 relaxed it at that spin, aiming at forces under 0.05 eV/Å. Each method was then made self-consistent at that one structure and spin, from HSE06's orbitals. The contact term includes VASP's perturbative term for the core's polarisation at O, which VASP finds with a GGA's potential in every method. It leaves out the frozen core's polarisation at Hf. No quadrupole coupling is given for Hf, as the field gradient there depends too much on the PAW file or on spin–orbit coupling. The calculation is scalar-relativistic, with no spin–orbit coupling, and so has no g shift and no orbital term. It has no vibrations either. Nuclear spins, moments and abundances are from EasySpin's table, after Stone (IAEA INDC(NDS)-0658 and 0650).", "lab_check": "Couplings of a host's own d metal, or of a guest like it, with spin in its d shell are hardly checked, and may be as poor as those of other transition metals. For transition-metal guests' own nuclei, the method missed its check against 28 measured couplings: HSE06's median error in a coupling's size was 39%, with 8 within 30%. DD-PBE0's was 39%, r²SCAN's 51% and PBEsol's 48%. Even the 16 d³ and d⁵ ions of V to Fe, which have little orbital moment, were all too small in size in HSE06, by 30 to 57%. The 5 d⁷ and d⁸ ions of Co, Ni and Cu, whose orbital term is left out, were all too large, by 15 to 216%. For nuclei other than transition-metal guests' own, the method passed its check against 73 measured couplings of 45 centres: HSE06's median error in a coupling's size was 7%, with 65 within 30%. DD-PBE0's was 7%, r²SCAN's 10% and PBEsol's 19%. HSE06's median error in 16 measured quadrupole couplings' sizes was 8%, and 58 of 71 centres had the point group of their source's model. Signs weren't checked, and many of the measured values were read from abstracts or from others' tables. Another 8 measured centres have no finished calculation.", "known_error": "In tests in HSE06 on a few centres, the largest coupling of the atom with the most spin changed by up to 7% in a cell twice as large (5 centres, in SiC, AlN, Si₃N₄ and HfO₂), by up to 3% with a higher cutoff and finer grids (9 centres), and by under 1% when relaxed further (10). In the first two of those tests, weaker couplings changed by up to 11% and 6%. All of those were at the Γ point. For five more centres in smaller cells of InGaZnO₄, In₂O₃ and ZnO, three of them at a mean-value point, the higher cutoff and finer grids changed none by over 4%. In narrower gaps the spin reaches further, and the errors are larger: for Se⁺ in Si, in PBEsol, 512 sites on a mesh changed the nearest Si's coupling by about 20%, and a weaker one by over a factor of two. Each PAW file was tested on a few small radicals or free ions, against all-electron X2C in PySCF in the same functional, with the coupling's operator by our own code. Each isotope below has VASP's error in a for the worst test with s-like spin, and for the worst with pure p or d spin, whose a comes from polarisation alone, where there was such a test. Those errors are percentages of the all-electron HSE06 value, and a positive one lies on the side away from zero. With p or d spin, much of r²SCAN's and PBEsol's difference from HSE06 in a is this error in the core's treatment, so b and the atoms' spins compare the functionals more fairly. The field gradients weren't tested in that way. Quadrupole couplings of B, Zn, Ga, Ge and In may be somewhat off. Searching 47 defects again, with three times the random moves, found a state that was over 0.1 eV lower at 5 of their 154 stable charges (3%), all in oxides.", "definitions": "Couplings are for H = S·A·I, with the state's whole spin S, and include the sign of the isotope's magnetic moment. The isotropic part a is the contact term. The axial part b is half of the dipolar principal value of largest size, so an axial tensor has a + 2b along its axis and a − b across it. At g = 2, 28.0 MHz splits a line by 1 mT. Vzz is the electric field gradient's principal value of largest size, and η is |Vxx − Vyy|/|Vzz|. In the methods other than HSE06, b and Vzz are from the principal values whose axes lie nearest to HSE06's. An atom's spin is the net spin, in electrons, of all the space that is nearer to it than to any other atom, so a vacancy's is shared among its neighbours. The parts by angular momentum are those within its PAW sphere, which misses much of a diffuse orbital and can take in some of a neighbour's. Places are in Å from the defect's middle. They and the axes are in the Cartesian frame of the primitive cell below. A small v is a vacancy.", "notes": ["Spin lies in the d shell of Hf. Except in high-spin d⁵ and octahedral d³, the missing orbital term can change its couplings by up to a factor of three, or even their sign."], "structure_in_HSE06": {"in_words": "One Hf lies between the sites, with 7 O at 2.11 to 2.47 Å and 2 Hf at 2.56 to 2.72 Å.", "atoms_as_element_x_y_z_spin": ["Hf 0.00 0.00 0.00 0.35", "O -0.68 -1.27 1.54 0.01", "O -1.17 1.71 0.55 0.05", "O 1.70 1.20 -0.57 0.01", "O -0.16 -1.84 -1.12 0.02", "O -0.57 0.67 -2.07 0.04", "O 1.07 0.98 1.86 0.01", "O 2.06 -1.33 -0.30 0.01", "Hf 1.26 -0.40 -2.19 0.04", "Hf -2.42 0.01 1.26 0.26", "Hf 0.64 -2.70 0.74 -0.01", "Hf 0.64 2.79 0.71 0.01"]}, "spin_on_all_atoms_by_element": {"HSE06": {"Hf": 0.71, "O": 0.29}, "DD-PBE0": {"Hf": 0.71, "O": 0.29}, "r²SCAN": {"Hf": 0.71, "O": 0.29}, "PBEsol": {"Hf": 0.68, "O": 0.32}}, "isotopes": {"¹⁷⁷Hf": {"I": "7/2", "γ/2π_MHz/T": 1.728, "Q_barn": 3.37, "natural_abundance_percent": 18.6, "tests_on_radicals": {"with pure d spin": "none", "with s-like spin": {"all_electron_a_in_HSE06_MHz": 511, "VASP's_error_percent": {"HSE06": 10, "r²SCAN": 10, "PBEsol": 12}}, "VASP's_error_in_b_in_HSE06_percent": -7}}, "¹⁷O": {"I": "5/2", "γ/2π_MHz/T": -5.774, "Q_barn": -0.0256, "natural_abundance_percent": 0.038, "tests_on_radicals": {"with s-like spin": {"all_electron_a_in_HSE06_MHz": -275, "VASP's_error_percent": {"HSE06": 3, "r²SCAN": 15, "PBEsol": 6}}, "with pure p spin": {"all_electron_a_in_HSE06_MHz": -58.8, "VASP's_error_percent": {"HSE06": 5, "r²SCAN": 69, "PBEsol": 19}}, "VASP's_error_in_b_in_HSE06_percent": 2}}}, "about_the_shells": "No symmetry was imposed on the runs. The approximate point group has those of the crystal's operations that keep the nearby atoms within 0.07 Å (0.2 Å in a flexible network, if its bonds match), and the main spins and their couplings within 15%, in HSE06 or on a mesh if one was run. Spins and tensors are averaged over it, since the supercell and its k-point often have less symmetry than the defect. Where they split like nuclei by more than that, the group found is too low. A shell is the nuclei of one element that lie about as far from the defect's middle and whose principal values match within about 5% of the largest, by symmetry or by chance. Its values are their mean, and its place, neighbours and axis are those of one of them. Only the defect's own atoms, those with the most spin and the most strongly coupled are given, and none that lies nearly as close to the defect's image in the next cell. The values are for one frozen structure, whose spin can be gathered on fewer atoms than ESR finds. A real centre that hops or tunnels between like distortions shows their average, and one on another of the host's sites may differ.", "approximate_point_group": "C1", "shells": [{"nucleus": "¹⁷⁷Hf", "count": 1, "role": "the defect's own and the one with the most spin in HSE06", "place_Å": "0.00 0.00 0.00", "neighbours": "7 O at 2.11 to 2.47 Å and 2 Hf at 2.56 to 2.72 Å", "spin_on_each_atom": {"HSE06": 0.346, "DD-PBE0": 0.344, "r²SCAN": 0.349, "PBEsol": 0.318}, "spin_in_its_sphere_in_HSE06": {"s": 0.006, "p": 0.01, "d": 0.252}, "isotropic_a_MHz": {"HSE06": 162, "DD-PBE0": 162, "r²SCAN": 169, "PBEsol": 142}, "axial_b_MHz": {"HSE06": 16.2, "DD-PBE0": 16.3, "r²SCAN": 14.7, "PBEsol": 14.9}, "principal_values_in_HSE06_MHz": [194, 147, 144], "axis_of_b_in_HSE06": "0.95 0.27 -0.17"}, {"nucleus": "¹⁷⁷Hf", "count": 1, "place_Å": "-2.42 0.01 1.26", "from_the_nearest_atom_with_the_most_spin_Å": 2.72, "neighbours": "7 O at 2.11 to 2.26 Å and 1 Hf at 2.72 Å", "spin_on_each_atom": {"HSE06": 0.264, "DD-PBE0": 0.26, "r²SCAN": 0.247, "PBEsol": 0.208}, "spin_in_its_sphere_in_HSE06": {"s": 0.004, "p": 0.007, "d": 0.205}, "isotropic_a_MHz": {"HSE06": 82.7, "DD-PBE0": 82.4, "r²SCAN": 81.6, "PBEsol": 65.8}, "axial_b_MHz": {"HSE06": 12.6, "DD-PBE0": 12.8, "r²SCAN": 11.5, "PBEsol": 11.2}, "principal_values_in_HSE06_MHz": [108, 74.5, 65.5], "axis_of_b_in_HSE06": "-0.64 0.19 0.75"}, {"nucleus": "¹⁷O", "count": 1, "place_Å": "-2.99 -1.48 -0.23", "from_the_nearest_atom_with_the_most_spin_Å": 3.35, "neighbours": "4 Hf at 2.11 to 2.25 Å", "spin_on_each_atom": {"HSE06": 0.05, "DD-PBE0": 0.05, "r²SCAN": 0.049, "PBEsol": 0.047}, "spin_in_its_sphere_in_HSE06": {"s": 0.002, "p": 0.012}, "isotropic_a_MHz": {"HSE06": -14.8, "DD-PBE0": -14.8, "r²SCAN": -17.8, "PBEsol": -12.6}, "core's_part_of_a_in_HSE06_MHz": 2.02, "axial_b_MHz": {"HSE06": -3.28, "DD-PBE0": -3.31, "r²SCAN": -3.6, "PBEsol": -3.21}, "principal_values_in_HSE06_MHz": [-21.3, -11.6, -11.4], "axis_of_b_in_HSE06": "0.81 0.41 -0.42", "quadrupole_coupling_eQVzz/h_MHz": {"HSE06": -0.96, "DD-PBE0": -0.95, "r²SCAN": -0.92, "PBEsol": -0.88}, "η_in_HSE06": 0.1}, {"nucleus": "¹⁷O", "count": 1, "place_Å": "2.06 -1.33 -0.30", "from_the_nearest_atom_with_the_most_spin_Å": 2.47, "neighbours": "5 Hf at 2.15 to 2.47 Å and 1 O at 2.43 Å", "spin_on_each_atom": {"HSE06": 0.013, "DD-PBE0": 0.013, "r²SCAN": 0.014, "PBEsol": 0.018}, "spin_in_its_sphere_in_HSE06": {"s": 0.001, "p": 0.002}, "isotropic_a_MHz": {"HSE06": -14.2, "DD-PBE0": -14.5, "r²SCAN": -15.0, "PBEsol": -16.4}, "core's_part_of_a_in_HSE06_MHz": 0.15, "axial_b_MHz": {"HSE06": -1.21, "DD-PBE0": -1.24, "r²SCAN": -1.41, "PBEsol": -1.6}, "principal_values_in_HSE06_MHz": [-16.7, -13.6, -12.5], "axis_of_b_in_HSE06": "0.93 -0.36 0.08", "quadrupole_coupling_eQVzz/h_MHz": {"HSE06": -2.28, "DD-PBE0": -2.27, "r²SCAN": -2.19, "PBEsol": -2.16}, "η_in_HSE06": 0.41}, {"nucleus": "¹⁷⁷Hf", "count": 1, "place_Å": "-4.53 -2.57 0.73", "from_the_nearest_atom_with_the_most_spin_Å": 5.26, "neighbours": "7 O at 2.04 to 2.25 Å", "spin_on_each_atom": {"HSE06": 0.006, "DD-PBE0": 0.006, "r²SCAN": 0.007, "PBEsol": 0.007}, "spin_in_its_sphere_in_HSE06": {"d": 0.005}, "isotropic_a_MHz": {"HSE06": 13.3, "DD-PBE0": 13.6, "r²SCAN": 13.1, "PBEsol": 15.0}, "axial_b_MHz": {"HSE06": 0.48, "DD-PBE0": 0.49, "r²SCAN": 0.46, "PBEsol": 0.5}, "principal_values_in_HSE06_MHz": [14.2, 12.9, 12.7], "axis_of_b_in_HSE06": "0.73 0.67 -0.13"}, {"nucleus": "¹⁷O", "count": 1, "place_Å": "-3.93 1.20 2.20", "from_the_nearest_atom_with_the_most_spin_Å": 4.66, "neighbours": "4 Hf at 2.12 to 2.23 Å", "spin_on_each_atom": {"HSE06": 0.015, "DD-PBE0": 0.015, "r²SCAN": 0.014, "PBEsol": 0.014}, "spin_in_its_sphere_in_HSE06": {"s": 0.001, "p": 0.006}, "isotropic_a_MHz": {"HSE06": -5.8, "DD-PBE0": -5.71, "r²SCAN": -6.73, "PBEsol": -4.24}, "core's_part_of_a_in_HSE06_MHz": 0.96, "axial_b_MHz": {"HSE06": -1.92, "DD-PBE0": -1.91, "r²SCAN": -1.85, "PBEsol": -1.65}, "principal_values_in_HSE06_MHz": [-9.64, -4.16, -3.61], "axis_of_b_in_HSE06": "-0.15 0.98 -0.13", "quadrupole_coupling_eQVzz/h_MHz": {"HSE06": -0.57, "DD-PBE0": -0.57, "r²SCAN": -0.59, "PBEsol": -0.56}, "η_in_HSE06": 0.85}, {"nucleus": "¹⁷O", "count": 1, "place_Å": "-0.57 0.67 -2.07", "from_the_nearest_atom_with_the_most_spin_Å": 2.24, "neighbours": "4 Hf at 2.11 to 2.25 Å", "spin_on_each_atom": {"HSE06": 0.036, "DD-PBE0": 0.036, "r²SCAN": 0.036, "PBEsol": 0.038}, "spin_in_its_sphere_in_HSE06": {"p": 0.005}, "isotropic_a_MHz": {"HSE06": -4.83, "DD-PBE0": -4.99, "r²SCAN": -6.8, "PBEsol": -4.96}, "core's_part_of_a_in_HSE06_MHz": 0.81, "axial_b_MHz": {"HSE06": -2.1, "DD-PBE0": -2.12, "r²SCAN": -2.32, "PBEsol": -2.1}, "principal_values_in_HSE06_MHz": [-9.03, -3.12, -2.35], "axis_of_b_in_HSE06": "0.91 0.39 -0.12", "quadrupole_coupling_eQVzz/h_MHz": {"HSE06": 2.23, "DD-PBE0": 2.19, "r²SCAN": 2.0, "PBEsol": 1.98}, "η_in_HSE06": 0.77}, {"nucleus": "¹⁷O", "count": 1, "place_Å": "-1.17 1.71 0.55", "from_the_nearest_atom_with_the_most_spin_Å": 2.14, "neighbours": "4 Hf at 2.11 to 2.23 Å", "spin_on_each_atom": {"HSE06": 0.052, "DD-PBE0": 0.052, "r²SCAN": 0.052, "PBEsol": 0.051}, "spin_in_its_sphere_in_HSE06": {"p": 0.008}, "isotropic_a_MHz": {"HSE06": -0.09, "DD-PBE0": -0.08, "r²SCAN": -4.08, "PBEsol": 1.06}, "core's_part_of_a_in_HSE06_MHz": 1.6, "axial_b_MHz": {"HSE06": -4.36, "DD-PBE0": -4.35, "r²SCAN": -4.43, "PBEsol": -3.92}, "principal_values_in_HSE06_MHz": [-8.8, 5.78, 2.76], "axis_of_b_in_HSE06": "0.48 0.70 0.52", "quadrupole_coupling_eQVzz/h_MHz": {"HSE06": 1.25, "DD-PBE0": 1.25, "r²SCAN": 1.21, "PBEsol": 1.23}, "η_in_HSE06": 0.27}], "agreement_between_methods": {"about": "Each is against HSE06. The overlap is 1 − Σ|s − s′|/Σ(|s| + |s′|) over all atoms, and is 1 where their spins are the same. The counts and the mean are over the shells above that have a principal value of 5 MHz or more in HSE06, and the mean is of the changes' sizes, in the principal value whose axis lies nearest to that of HSE06's largest. DD-PBE0 has nearly HSE06's share of exact exchange in this host, so their agreement is little test.", "DD-PBE0": {"overlap_of_the_atoms'_spins": 0.99, "shells_with_the_same_sign_of_a": "8 of 8", "same_strongest_shell": true, "mean_change_in_the_largest_principal_value_percent": 1}, "r²SCAN": {"overlap_of_the_atoms'_spins": 0.98, "shells_with_the_same_sign_of_a": "8 of 8", "same_strongest_shell": true, "mean_change_in_the_largest_principal_value_percent": 14}, "PBEsol": {"overlap_of_the_atoms'_spins": 0.91, "shells_with_the_same_sign_of_a": "7 of 8", "same_strongest_shell": true, "mean_change_in_the_largest_principal_value_percent": 15}}, "host_crystal": {"space_group": "P2_1/c", "primitive_cell_Å": ["5.1136 0.0000 -0.0068", "0.0000 5.1816 0.0000", "-0.8647 0.0000 5.2237"], "supercell_matrix": [[-1, 2, -1], [1, 2, 1], [2, -1, -1]], "nearest_image_Å": 12.4}, "run_times": ["a rough start in PBEsol or PBEsol+U, an HSE06 relaxation, and the couplings in HSE06 and then in the three other methods, in VASP (145 atoms): 8,609 s on 16 vCPUs (AMD EPYC)."]}